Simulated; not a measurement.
{"title": "Diffusion of Ag through HfN, by N vacancies", "series": ["Ag in conducting nitrides, on a non-metal's site", "Guests in HfN, on the N site"], "method": "Plane-wave PAW DFT in our DFT code, in a neutral periodic cell of the ideal crystal, of fixed size, at 0 K, with no zero-point energy or spin–orbit coupling. The learned potential PET-OMat-S 1.0 proposed starting structures, and gives none of the values. r²SCAN relaxed them with quicker settings: a 2×2×2 k-mesh, a smearing of 0.2 eV, coarser grids, larger cores for a host's late metals, and plane waves that fade out around 390 eV. r²SCAN's energies are single points at those structures, on a 6×6×6 mesh (interpolated from a coarser one) with that cutoff at 510 eV and a search for lower electronic and magnetic states, and are extrapolated from a smearing of 0.1 eV to none. PBEsol, RPBE and optB86b-vdW gave single points on the coarse mesh, with spin only where r²SCAN has moments and with those structures stretched to each one's own lattice, and take r²SCAN's correction for the mesh. HSE06 did likewise at r²SCAN's lattice, for r²SCAN's lowest form and highest saddle alone, though a hybrid on so coarse a mesh is unreliable in a conductor.", "search": "The potential found 6 forms and tried 46 paths between them. r²SCAN then made 7 relaxations, screened the saddles that could matter by single points, and made 6 climbing-image elastic bands, from bent starts. No saddle's vibrations were calculated. The search allows one vacancy, within 5.8 Å of the guest, and at most one host atom on a wrong site, so it leaves out clusters of vacancies. This is diffusion through the perfect lattice, while in a real film grain boundaries are often much faster.", "definitions": "The migration barrier is the highest saddle of the lowest path found on which the guest can travel without end, over the defect's lowest form. The pair has to travel as a whole, so the vacancy must also get round the guest, or leave it and come back. A binding energy is positive where the two attract. The activation energies are the highest saddle over the lone guest on its site, with and without the cost of making the vacancy, and hold at low temperature while few guests are paired. But where a vacancy costs less than the binding energy, most guests on these sites are paired in equilibrium, so the one with equilibrium vacancies counts from the pair, and equals the migration barrier. Clusters aren't allowed for. A guest that prefers another sort of site has to pay that difference too. A removed host atom goes to a reservoir at either of two limits. Each is where the host meets that pure element (hexagonal close-packed Hf; N₂ gas) or, if that comes first, where the other element's vacancies cost nothing. Each method has its own limits, which are named as in r²SCAN. These are outer bounds, which ignore antisites, the host's other compounds and any that the guest would form. A relaxation volume is by how much the defect would swell a free crystal, and directions are on the conventional cell's three axes.", "known_errors": "Against measurements, the main method's activation energies with equilibrium vacancies, taken at a pure element's chemical potential or midway between the two and not at these records' narrower limits, were 51% off on average (2.25 eV, and at worst 101% too high, for Mo in MoSi₂) for 10 cases in TiC, ZrC, NbC, NiAl, MoSi₂, TiSi₂, CoSi₂ and TiN, and 9 were too high. That misses our mark for the values. The other functionals erred alike. The cell's size and the search's limits explain a part. The rest, which wasn't tested, is probably that real samples are off stoichiometry, and diffuse by clusters of defects or along boundaries. So diffusion in a real film may be many decades faster. The barrier wasn't checked apart from the other terms. In tests, a final mesh 1.6 times as dense moved 9 barriers by 0.01 eV on average (0.4% of their size, and 0.03 eV at most), and 21 vacancies' formation energies by 0.03 eV on average (1.4% of their size, and 0.13 eV at most). Cells of twice the size moved 14 barriers by 0.09 eV on average (3.0% of their size, and 0.39 eV at most), and 12 vacancies' formation energies by 0.07 eV on average (2.3% of their size, and 0.29 eV at most). VASP in our DFT code's place moved 7 barriers by 0.01 eV on average (0.3% of their size, and 0.02 eV at most), and 4 vacancies' formation energies by 0.01 eV on average (0.3% of their size, and 0.02 eV at most). The search can miss a lower path or form. Of 53 routes that a test searched again, twice as hard and with other potentials, 4 ended with a saddle or a resting form over 0.1 eV lower, and 2 with one that much higher, by up to 23% of the barrier. Binding energies are less sure in proportion. The denser mesh moved 7 of them by 0.03 eV on average (9% of their size, and 0.06 eV at most), and the larger cells moved 10 by 0.04 eV (10%, and 0.14 eV at most).", "host": {"name": "HfN", "structure": "rock salt", "space_group": "Fm-3m (225)", "r²SCAN lattice constants, Å": [4.526, 4.526, 4.526], "r²SCAN bulk modulus, GPa": 282, "supercell": "128 sites, at least 12.8 Å from their images", "formation energy, eV per atom": {"r²SCAN": -1.88, "PBEsol": -1.88, "RPBE": -1.46, "optB86b-vdW": -1.88}, "r²SCAN mean Bader charges, e": {"Hf": 2.02, "N": -2.02}, "r²SCAN chemical potentials, in eV from the pure elements'": {"Hf-rich (where N vacancies cost nothing)": {"Hf": -0.43, "N": -3.33}, "N-rich (where Hf vacancies cost nothing)": {"Hf": -1.31, "N": -2.44}}}, "values": {"migration barrier, eV": {"r²SCAN": 3.26, "PBEsol": 3.32, "RPBE": 2.97, "optB86b-vdW": 3.3, "HSE06": 3.24}, "vacancy's formation energy, eV": {"against pure N": {"r²SCAN": 3.33, "PBEsol": 3.4, "RPBE": 2.54, "optB86b-vdW": 3.44}, "Hf-rich (where N vacancies cost nothing)": {"r²SCAN": 0.0, "PBEsol": 0.0, "RPBE": 0.0, "optB86b-vdW": 0.0}, "N-rich (where Hf vacancies cost nothing)": {"r²SCAN": 0.89, "PBEsol": 1.9, "RPBE": 0.77, "optB86b-vdW": 1.66}}, "activation energy with equilibrium vacancies, eV": {"Hf-rich (where N vacancies cost nothing)": {"r²SCAN": 3.26, "PBEsol": 3.32, "RPBE": 2.97, "optB86b-vdW": 3.3}, "N-rich (where Hf vacancies cost nothing)": {"r²SCAN": 3.97, "PBEsol": 5.09, "RPBE": 3.59, "optB86b-vdW": 4.81}}, "binding energy of the lowest pair, eV": {"r²SCAN": 0.17, "PBEsol": 0.13, "RPBE": 0.15, "optB86b-vdW": 0.15}, "activation energy at a fixed concentration of vacancies, eV": {"r²SCAN": 3.09, "PBEsol": 3.2, "RPBE": 2.83, "optB86b-vdW": 3.15}, "r²SCAN binding energy of a pair 5.54 Å apart, partly with the quicker settings, eV": 0.03, "the path's highest hop that moves the guest": {"in which": "the guest moves 2.99 Å", "its top over the lowest pair, eV": {"r²SCAN": 3.0, "PBEsol": 3.02, "RPBE": 2.85, "optB86b-vdW": 3.02}}, "directions": "That barrier is for travel in all three dimensions.", "agreement": "r²SCAN, PBEsol, RPBE and optB86b-vdW put the migration barrier from 2.97 to 3.32 eV, a spread of 11% of r²SCAN's value."}, "rates": {"about": "Each is log₁₀ of a rate in s⁻¹, as ν exp(−E/kT) with that functional's energy. ν is 17 THz, the frequency in a sine-shaped well of the limiting hop's r²SCAN height, length and mass. That leaves out the entropy and the number of equivalent hops, which can add two or more decades, and an error of 0.1 eV is 0.75 decades at 400 °C.", "one pair's passages over the highest saddle": {"100 °C": {"r²SCAN": -30.7, "PBEsol": -31.6, "RPBE": -26.9, "optB86b-vdW": -31.4}, "400 °C": {"r²SCAN": -11.1, "PBEsol": -11.6, "RPBE": -9.0, "optB86b-vdW": -11.5}, "800 °C": {"r²SCAN": -2.1, "PBEsol": -2.4, "RPBE": -0.7, "optB86b-vdW": -2.3}}}, "the lowest form, in r²SCAN": {"form": "The guest is on a site of N, 0.04 Å from its centre. Empty site: N (4.5 Å from the guest).", "guest's nearest atoms' distances, Å": {"Hf": [2.48, 2.49, 2.49, 2.49, 2.5, 2.52], "N": [3.22, 3.22, 3.22, 3.22]}, "guest's Bader charge, e": -1.52, "guest's Bader volume, Å³": 19.3, "guest's moment, μB": 0.0, "relaxation volume, Å³": 16.1, "atoms around the guest (x y z from it, Å)": "Hf -0.05 -2.48 0.00; Hf -0.05 0.00 -2.48; Hf -0.05 0.01 2.49; Hf -0.05 2.49 0.00; Hf 2.50 0.01 0.01; Hf -2.52 0.00 0.00; N 2.24 -2.31 0.00; N 2.24 0.00 -2.31; N 2.24 0.00 2.31; N 2.24 2.31 0.00; N -0.04 -2.29 -2.29; N -0.04 -2.29 2.29; N -0.04 2.29 -2.29; N -0.04 2.29 2.29; N -2.34 -2.30 0.01; N -2.34 0.01 -2.30; N -2.34 2.30 0.00; N -2.34 0.00 2.30"}, "the highest saddle, in r²SCAN": {"on a hop in which": "an atom of N moves 1.92 Å", "that atom's nearest atoms' distances, Å": {"Hf": [1.98, 2.02, 2.07], "Ag": [2.13], "N": [2.55]}, "guest's nearest atoms' distances, Å": {"N": [2.13], "Hf": [2.48, 2.48, 2.49, 2.5, 2.55, 2.55]}, "guest's Bader charge, e": -1.22, "guest's Bader volume, Å³": 18.1, "guest's moment, μB": 0.0, "relaxation volume, Å³": 23.0, "atoms around the guest (x y z from it, Å)": "N 1.36 0.70 1.48; Hf -2.48 0.01 -0.03; Hf 0.09 2.48 0.02; Hf -0.02 -2.49 -0.05; Hf 0.00 0.02 -2.50; Hf 2.54 0.04 -0.09; Hf -0.14 -0.03 2.55; N 2.28 -2.26 -0.03; N -0.02 -2.27 2.27; N -2.30 -2.28 -0.02; N -2.28 0.01 -2.31; N 0.01 -2.28 -2.32; N -2.30 2.30 -0.04; N 0.01 2.32 -2.29; N -2.36 -0.03 2.29; N 2.32 0.01 -2.33; N 2.39 2.40 -0.13"}, "path": {"about": "Energies here are r²SCAN's with the quicker settings, over form A, which is the lowest with the final ones. These hops can be repeated without end, and each round advances the guest by 1.6 Å along [1 0 1] on average.", "forms": {"A": {"energy, eV": 0.0, "form": "The guest is on a site of N, 0.04 Å from its centre. Empty site: N (4.5 Å from the guest)."}, "B": {"energy, eV": 0.08, "form": "The guest is on a site of N, 0.11 Å from its centre. Empty site: N (3.1 Å from the guest)."}, "C": {"energy, eV": 2.93, "form": "The guest is on a site of N, 0.09 Å from its centre. Empty or shared sites: N (3.3 Å from the guest), N (3.3 Å from the guest). An atom of N (2.1 Å from the guest) lies off the sites, 1.99 Å from an atom of Hf."}}, "hops": [{"from": "B", "to": "C", "in which": "an atom of N moves 1.92 Å", "top, eV": 3.23}, {"from": "C", "to": "B", "in which": "an atom of N moves 1.92 Å", "top, eV": 3.23}, {"from": "B", "to": "B", "in which": "the guest moves 2.99 Å", "top, eV": 3.01}]}, "run_times": ["r²SCAN relaxation of the perfect supercell, in our DFT code (128 atoms): 129 s on 16 vCPUs (AMD EPYC).", "r²SCAN single points at the full cutoff, on the fine mesh with a search for lower electronic states, and on the coarse mesh, in our DFT code, 6 runs (127 to 128 atoms): 49 to 66 s each on one H100.", "single points in PBEsol, RPBE, optB86b-vdW, in our DFT code, 4 runs (127 to 128 atoms): 206 to 1,936 s each on 8 vCPUs (AMD EPYC).", "relaxations of a reference crystal or molecule in each functional, in our DFT code, 8 runs (1 to 2 atoms): 8 to 22 s each on 8 vCPUs (AMD EPYC).", "a search for forms and paths with the learned potential PET-OMat-S 1.0, which only proposes structures (127 atoms): 826 s on 8 vCPUs (AMD EPYC).", "a stretch of the search for the lowest path, which is many r²SCAN relaxations and elastic bands, in our DFT code, 2 runs (127 atoms): 2,282 to 3,543 s each on 16 vCPUs (AMD EPYC).", "r²SCAN single points at the full cutoff, on the fine mesh with a search for lower electronic states, and on the coarse mesh, in our DFT code (127 atoms): 1,302 s on 32 vCPUs (Intel Xeon).", "single points in HSE06, in our DFT code (127 atoms): 83 s on one H200.", "a search for single sites' forms with the learned potential PET-OMat-S 1.0, which only proposes structures, 2 runs (127 to 128 atoms): 106 to 258 s each on 4 vCPUs (AMD EPYC, Intel Xeon).", "r²SCAN relaxations of one site, in our DFT code, 2 runs (127 to 128 atoms): 124 to 213 s each on 8 vCPUs (AMD EPYC)."]}